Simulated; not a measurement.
{"material": "VZn₃ on AlGaAs₂(110)", "family": "metallic compounds on III–V and II–VI semiconductors", "design": {"semiconductor": "AlGaAs2", "face": "(110)", "contact": "VZn3"}, "name": "VZn₃ on AlGaAs₂(110)", "semiconductor": "AlGaAs2", "semiconductor_face": "(110)", "contact": "VZn3", "contact_structure": "relaxed from COD 1527225", "contact_space_group": "Pm-3m", "spin": "none, so any magnetic order is left out", "terminating_element": null, "segregated_element": null, "method": "Periodic cells of alternating semiconductor and contact, each with two interfaces and its own orientation of the contact, which takes the strain. The learned potential PET-MAD chose each cell's endings and arrangement. Our DFT code then relaxed all but the semiconductor's middle in r²SCAN (PAW, 480 eV). A barrier joins r²SCAN's Fermi level to the bulk's HSE06 band edges through the electrostatic potential in that middle, with spin–orbit coupling in the valence edge. It and the interface energy are means of the cell's two interfaces. The interface energy is against the bulk semiconductor and the strained contact, whose strain energy is the learned potential's, at the chemical potentials given, which are in the middle of any range that is left free, and against the pure element for any added atoms. That with no reservoir has each cell at the potentials that favour it least, of those that the two crystals allow with the difference between the two mixed elements held as given. A relaxation has settled once its forces are under 0.12 eV/Å and the next step promises under 0.03 eV, or once they are under 0.35 eV/Å and two steps have gained under 0.03 eV.", "check_against_measurements": {"summary": "This method failed its comparison with measurements on such contacts. Against 47 published barriers of cleanly laid contacts on III–V crystals, nearly all pure metals and two on an antimony-covered face, it was 0.30 eV off (root mean square), and 0.19 eV too low on average. The difference between two contacts on one crystal was 0.22 eV off, which is worse than the 0.17 eV of predicting none, though the difference between two semiconductors under one metal did beat that. These compounds, the ordered alloys and interface energies are unchecked. So these values are this method's, and aren't known to be a real contact's.", "properties": {}}, "notes": ["arsenic's chemical potential is against its layers as r²SCAN relaxed them, which lie much further apart than in grey arsenic", "every interface is clean and at 0 K; the search lets the outer 3 to 4 Å of each crystal mix, which for a reactive metal can take up most or all of the contact, as that may be only 11 Å thick", "the search is short and can miss the lowest arrangement, and the barriers have no image lowering or band bending", "the k-mesh is shifted to leave out the zone's centre, so states at a band's very edge aren't sampled; a negative barrier means that the Fermi level lies in the band, and its size is rough", "VASP supplied the band edges' small steps from the k-mesh to the true extrema, and the spin–orbit shift", "the two mixed elements' chemical potentials differ as the energies of formation of AlAs and GaAs do, or as nearly as the contact allows", "AlGaAs₂ is an ordered crystal, which stands for the alloy with equal parts", "a parent compound's calculated gap is 0.2 to 0.4 eV too narrow, so this crystal's is probably narrower than the real alloy's"], "caution": "Some of these results are doubtful; see the notes after them.", "electron_barrier_eV": 1.05, "hole_barrier_eV": 0.69, "hse06_band_gap_eV": 1.74, "interface_energy_J_per_m2": 0.98, "interface_energy_with_no_reservoir_J_per_m2": 1.16, "values_are": "means over the cells", "cells_without_a_result": 0, "barrier_standard_error_eV": 0.1, "barrier_standard_error_is": "from these cells' scatter", "chemical_potentials_against_the_elements_eV": {"Al": -0.79, "Ga": -0.45, "As": -0.45, "V": -0.17, "Zn": -0.06}, "cells": [{"contact_face": "(100)", "contact_strains_percent": [6.0, 0.1], "area_angstrom2": 91.0, "formula": "Al28As60Ga32V24Zn87", "electron_barrier_eV": 1.3, "hole_barrier_eV": 0.44, "interface_energy_J_per_m2": 1.0, "k_mesh": [6, 2, 1], "largest_force_eV_per_angstrom": 0.06, "relaxation_settled": true, "thickest_mixed_layer_angstrom": 0.0, "contact_atoms": 111, "contact_atoms_over_3.6_angstrom_from_the_semiconductors": 84, "structure_from_the_learned_potential": {"lattice_angstrom": [[0.0, 5.667, 0.0], [-16.059, 0.0, 0.0], [-2.23, -2.768, 47.551]], "species": ["V", "V", "V", "V", "Zn", "Zn", "Zn", "Zn", "Zn", "Zn", "V", "V", "Zn", "Zn", "Zn", "Zn", "Zn", "Zn", "Zn", "Zn", "Zn", "Zn", "Zn", "Zn", "Zn", "Zn", "Ga", "Ga", "As", "As", "As", "As", "Ga", "Ga", "Al", "As", "Al", "Al", "Al", "As", "As", "As", "As", "As", "As", "As", "Ga", "Ga", "Ga", "Ga", "Al", "Al", "Al", "Al", "As", "As", "As", "As", "Ga", "As", "Ga", "As", "Ga", "As", "Ga", "As", "Al", "Al", "Al", "Al", "As", "As", "As", "As", "Ga", "As", "Ga", "As", "Ga", "As", "Ga", "As", "Al", "Al", "Al", "Al", "As", "As", "As", "As", "Ga", "As", "Ga", "As", "Ga", "As", "Ga", "As", "Al", "Al", "Al", "Al", "As", "As", "As", "As", "Ga", "As", "Ga", "As", "Ga", "As", "Ga", "As", "As", "As", "As", "As", "Al", "Al", "Al", "Al", "Ga", "Ga", "Ga", "Ga", "As", "As", "As", "As", "As", "Al", "As", "As", "As", "Al", "Al", "Al", "Ga", "As", "As", "Ga", "Ga", "As", "Ga", "As", "Zn", "Zn", "Zn", "Zn", "Zn", "Zn", "Zn", "Zn", "Zn", "Zn", "Zn", "Zn", "Zn", "V", "Zn", "Zn", "Zn", "Zn", "Zn", "Zn", "V", "V", "V", "V", "V", "Zn", "Zn", "Zn", "Zn", "Zn", "Zn", "Zn", "Zn", "Zn", "Zn", "Zn", "Zn", "V", "V", "V", "V", "V", "V", "Zn", "Zn", "Zn", "Zn", "Zn", "Zn", "Zn", "Zn", "Zn", "Zn", "Zn", "Zn", "Zn", "Zn", "Zn", "Zn", "Zn", "Zn", "V", "V", "V", "V", "V", "V", "Zn", "Zn", "Zn", "Zn", "Zn", "Zn", "Zn", "Zn", "Zn", "Zn", "Zn", "Zn", "Zn", "Zn", "Zn", "Zn", "Zn", "Zn"], "cartesian_positions_angstrom": [[-9.465, 0.443, -18.436], [-14.728, 0.453, -18.437], [-4.068, 0.561, -18.416], [-12.101, 3.244, -18.405], [-4.07, 3.354, -18.322], [-14.735, 3.342, -18.329], [-9.464, 3.331, -18.327], [-1.384, 0.473, -18.321], [-6.763, 0.476, -18.312], [-12.099, 0.489, -18.336], [-1.378, 3.363, -18.295], [-6.766, 3.341, -18.289], [0.071, 1.83, -16.679], [-8.24, 1.822, -16.638], [-5.308, 4.828, -16.554], [-2.74, 1.879, -16.548], [-5.38, 1.868, -16.546], [-2.835, 4.827, -16.546], [-15.906, 4.852, -16.535], [-8.266, 4.839, -16.533], [-10.788, 1.968, -16.49], [-10.854, 4.745, -16.501], [-13.426, 1.976, -16.48], [-13.322, 4.754, -16.492], [-1.253, 3.453, -15.205], [-6.861, 3.421, -15.203], [-12.042, 5.583, -14.25], [-4.01, 5.444, -14.238], [-10.0, 1.465, -14.151], [-14.074, 1.446, -14.13], [-6.016, 1.399, -14.016], [-1.997, 1.405, -14.02], [-8.035, 5.56, -14.052], [0.017, 5.552, -14.046], [-10.054, 2.833, -12.1], [-12.04, 4.257, -12.146], [-14.027, 2.83, -12.095], [-2.02, 2.849, -12.002], [-6.007, 2.853, -12.004], [-4.013, 4.261, -12.047], [-8.038, 4.23, -11.993], [-16.047, 4.224, -11.99], [-10.05, 1.428, -10.075], [-14.032, 1.426, -10.07], [-2.001, 1.415, -10.022], [-6.024, 1.417, -10.023], [-12.041, 5.646, -10.091], [-4.013, 5.678, -10.028], [-16.036, 5.676, -10.009], [-8.048, 5.678, -10.008], [-10.05, 2.824, -8.044], [-14.038, 2.825, -8.043], [-2.005, 2.837, -8.023], [-6.025, 2.838, -8.023], [-12.044, 4.25, -8.049], [-4.015, 4.242, -8.031], [-16.049, 4.236, -8.021], [-8.039, 4.237, -8.022], [-12.044, 0.0, -6.022], [-14.051, 1.422, -6.022], [-8.029, 0.0, -6.022], [-10.037, 1.422, -6.022], [-4.015, 0.0, -6.022], [-6.022, 1.422, -6.022], [0.0, 0.0, -6.022], [-2.007, 1.422, -6.022], [-14.051, 2.833, -4.015], [-10.037, 2.833, -4.015], [-6.022, 2.833, -4.015], [-2.007, 2.833, -4.015], [-12.044, 4.245, -4.015], [-8.029, 4.245, -4.015], [-4.015, 4.245, -4.015], [0.0, 4.245, -4.015], [-12.044, 0.0, -2.007], [-14.051, 1.422, -2.007], [-8.029, 0.0, -2.007], [-10.037, 1.422, -2.007], [-4.015, 0.0, -2.007], [-6.022, 1.422, -2.007], [0.0, 0.0, -2.007], [-2.007, 1.422, -2.007], [-14.051, 2.833, 0.0], [-10.037, 2.833, 0.0], [-6.022, 2.833, 0.0], [-2.007, 2.833, 0.0], [-12.044, 4.245, 0.0], [-8.029, 4.245, 0.0], [-4.015, 4.245, 0.0], [0.0, 4.245, 0.0], [-12.044, 0.0, 2.007], [-14.051, 1.422, 2.007], [-8.029, 0.0, 2.007], [-10.037, 1.422, 2.007], [-4.015, 0.0, 2.007], [-6.022, 1.422, 2.007], [0.0, 0.0, 2.007], [-2.007, 1.422, 2.007], [-14.051, 2.833, 4.015], [-10.037, 2.833, 4.015], [-6.022, 2.833, 4.015], [-2.007, 2.833, 4.015], [-12.044, 4.245, 4.015], [-8.029, 4.245, 4.015], [-4.015, 4.245, 4.015], [0.0, 4.245, 4.015], [-12.044, 0.0, 6.022], [-14.051, 1.422, 6.022], [-8.029, 0.0, 6.022], [-10.037, 1.422, 6.022], [-4.015, 0.0, 6.022], [-6.022, 1.422, 6.022], [0.0, 0.0, 6.022], [-2.007, 1.422, 6.022], [-16.054, 4.232, 8.008], [-4.029, 4.239, 8.032], [-12.035, 4.245, 8.036], [-8.028, 4.241, 8.04], [-2.018, 2.841, 8.015], [-14.036, 2.835, 8.029], [-10.031, 2.824, 8.04], [-6.031, 2.818, 8.051], [-16.041, 5.702, 9.966], [-4.034, 5.66, 10.042], [-12.036, 5.668, 10.051], [-8.022, 5.649, 10.068], [-2.015, 1.408, 10.001], [-14.032, 1.44, 10.049], [-10.029, 1.418, 10.059], [-6.026, 1.423, 10.09], [-16.045, 4.262, 11.943], [-2.006, 2.866, 11.957], [-4.02, 4.223, 12.054], [-8.014, 4.203, 12.08], [-12.052, 4.283, 12.091], [-14.042, 2.874, 12.048], [-10.059, 2.856, 12.05], [-6.01, 2.785, 12.146], [-16.032, 5.597, 13.99], [-1.97, 1.422, 13.955], [-10.03, 1.453, 14.051], [-8.12, 5.54, 14.123], [-12.055, 5.643, 14.156], [-14.098, 1.559, 14.123], [-3.978, 5.459, 14.18], [-6.006, 1.352, 14.195], [-0.942, 3.435, 15.163], [-10.29, 4.842, 16.375], [-12.852, 4.76, 16.406], [-7.684, 4.712, 16.423], [-10.289, 2.062, 16.399], [-7.619, 1.955, 16.424], [-5.043, 4.734, 16.437], [-12.948, 1.99, 16.42], [-2.553, 4.872, 16.424], [-15.5, 4.866, 16.429], [-5.046, 2.016, 16.444], [-2.416, 1.9, 16.458], [-15.488, 1.875, 16.477], [-0.959, 3.37, 18.155], [-0.962, 0.516, 18.158], [-11.623, 0.548, 18.209], [-6.328, 0.551, 18.221], [-8.981, 3.391, 18.23], [-14.291, 3.38, 18.214], [-3.662, 3.396, 18.256], [-11.619, 3.336, 18.287], [-6.332, 3.427, 18.31], [-8.975, 0.57, 18.315], [-14.293, 0.488, 18.321], [-3.665, 0.608, 18.332], [-2.274, 4.801, 20.05], [-15.68, 1.963, 20.031], [-7.646, 4.826, 20.107], [-4.981, 2.002, 20.103], [-12.969, 4.761, 20.085], [-10.308, 1.96, 20.101], [-15.686, 4.757, 20.048], [-12.98, 1.944, 20.082], [-4.977, 4.828, 20.098], [-2.268, 1.994, 20.055], [-10.309, 4.793, 20.092], [-7.643, 1.982, 20.1], [-0.948, 3.378, 21.896], [-14.338, 0.532, 21.874], [-6.304, 3.403, 21.919], [-3.616, 0.564, 21.891], [-11.648, 3.37, 21.911], [-8.976, 0.555, 21.927], [-0.948, 0.549, 21.877], [-14.337, 3.365, 21.886], [-6.3, 0.572, 21.926], [-3.622, 3.402, 21.898], [-11.656, 0.538, 21.908], [-8.976, 3.391, 21.92], [-2.284, 4.805, 23.717], [-15.671, 1.956, 23.709], [-7.631, 4.809, 23.745], [-4.958, 1.99, 23.733], [-12.992, 4.785, 23.712], [-10.313, 1.97, 23.734], [-15.673, 4.788, 23.709], [-12.994, 1.951, 23.714], [-4.958, 4.813, 23.734], [-2.286, 1.971, 23.718], [-10.314, 4.792, 23.734], [-7.632, 1.986, 23.746], [-0.954, 3.377, 25.546], [-14.331, 0.53, 25.517], [-6.297, 3.407, 25.584], [-3.619, 0.562, 25.539], [-11.649, 3.371, 25.553], [-8.977, 0.557, 25.543], [-0.952, 0.544, 25.537], [-14.333, 3.364, 25.53], [-6.298, 0.575, 25.566], [-3.624, 3.402, 25.563], [-11.652, 0.538, 25.542], [-8.976, 3.395, 25.573], [-2.287, 4.824, 27.394], [-15.653, 1.929, 27.344], [-7.658, 4.856, 27.391], [-4.945, 1.983, 27.386], [-12.995, 4.778, 27.34], [-10.307, 1.941, 27.373], [-15.662, 4.78, 27.336], [-13.005, 1.923, 27.346], [-4.937, 4.858, 27.391], [-2.288, 1.951, 27.367], [-10.311, 4.813, 27.395], [-7.652, 1.975, 27.394]]}, "structure_relaxed_in_r2scan": {"lattice_angstrom": [[0.0, 5.667, 0.0], [-16.059, 0.0, 0.0], [-2.226, -2.765, 47.588]], "species": ["V", "V", "V", "V", "Zn", "Zn", "Zn", "Zn", "Zn", "Zn", "V", "V", "Zn", "Zn", "Zn", "Zn", "Zn", "Zn", "Zn", "Zn", "Zn", "Zn", "Zn", "Zn", "Zn", "Zn", "Ga", "Ga", "As", "As", "As", "As", "Ga", "Ga", "Al", "As", "Al", "Al", "Al", "As", "As", "As", "As", "As", "As", "As", "Ga", "Ga", "Ga", "Ga", "Al", "Al", "Al", "Al", "As", "As", "As", "As", "Ga", "As", "Ga", "As", "Ga", "As", "Ga", "As", "Al", "Al", "Al", "Al", "As", "As", "As", "As", "Ga", "As", "Ga", "As", "Ga", "As", "Ga", "As", "Al", "Al", "Al", "Al", "As", "As", "As", "As", "Ga", "As", "Ga", "As", "Ga", "As", "Ga", "As", "Al", "Al", "Al", "Al", "As", "As", "As", "As", "Ga", "As", "Ga", "As", "Ga", "As", "Ga", "As", "As", "As", "As", "As", "Al", "Al", "Al", "Al", "Ga", "Ga", "Ga", "Ga", "As", "As", "As", "As", "As", "Al", "As", "As", "As", "Al", "Al", "Al", "Ga", "As", "As", "Ga", "Ga", "As", "Ga", "As", "Zn", "Zn", "Zn", "Zn", "Zn", "Zn", "Zn", "Zn", "Zn", "Zn", "Zn", "Zn", "Zn", "V", "Zn", "Zn", "Zn", "Zn", "Zn", "Zn", "V", "V", "V", "V", "V", "Zn", "Zn", "Zn", "Zn", "Zn", "Zn", "Zn", "Zn", "Zn", "Zn", "Zn", "Zn", "V", "V", "V", "V", "V", "V", "Zn", "Zn", "Zn", "Zn", "Zn", "Zn", "Zn", "Zn", "Zn", "Zn", "Zn", "Zn", "Zn", "Zn", "Zn", "Zn", "Zn", "Zn", "V", "V", "V", "V", "V", "V", "Zn", "Zn", "Zn", "Zn", "Zn", "Zn", "Zn", "Zn", "Zn", "Zn", "Zn", "Zn", "Zn", "Zn", "Zn", "Zn", "Zn", "Zn"], "cartesian_positions_angstrom": [[-9.47, 0.429, -18.429], [-14.734, 0.438, -18.432], [-4.071, 0.552, -18.43], [-12.104, 3.24, -18.413], [-4.072, 3.347, -18.35], [-14.738, 3.331, -18.346], [-9.468, 3.321, -18.34], [-1.38, 0.474, -18.338], [-6.77, 0.478, -18.33], [-12.103, 0.484, -18.354], [-1.391, 3.375, -18.306], [-6.763, 3.351, -18.296], [0.062, 1.836, -16.689], [-8.239, 1.822, -16.65], [-5.303, 4.843, -16.581], [-2.733, 1.875, -16.58], [-5.393, 1.867, -16.57], [-2.856, 4.843, -16.56], [-15.929, 4.855, -16.544], [-8.257, 4.846, -16.542], [-10.792, 1.958, -16.499], [-10.87, 4.743, -16.509], [-13.428, 1.972, -16.49], [-13.326, 4.749, -16.508], [-1.293, 3.454, -15.23], [-6.842, 3.424, -15.232], [-12.035, 5.596, -14.26], [-4.001, 5.453, -14.211], [-9.984, 1.473, -14.148], [-14.081, 1.445, -14.13], [-6.02, 1.401, -14.017], [-1.991, 1.408, -14.021], [-8.03, 5.54, -14.065], [0.014, 5.533, -14.067], [-10.046, 2.836, -12.096], [-12.037, 4.269, -12.136], [-14.029, 2.83, -12.094], [-2.014, 2.835, -11.989], [-6.007, 2.835, -11.991], [-4.011, 4.255, -12.028], [-8.03, 4.24, -11.979], [-16.048, 4.233, -11.981], [-10.048, 1.429, -10.067], [-14.034, 1.428, -10.064], [-1.999, 1.408, -10.006], [-6.026, 1.412, -10.005], [-12.041, 5.655, -10.089], [-4.013, 5.676, -10.02], [-16.035, 5.673, -10.007], [-8.046, 5.676, -10.003], [-10.049, 2.828, -8.042], [-14.036, 2.828, -8.04], [-2.002, 2.842, -8.019], [-6.024, 2.843, -8.018], [-12.042, 4.256, -8.05], [-4.013, 4.246, -8.023], [-16.046, 4.242, -8.014], [-8.04, 4.242, -8.013], [-12.044, 0.0, -6.022], [-14.051, 1.422, -6.022], [-8.029, 0.0, -6.022], [-10.037, 1.422, -6.022], [-4.015, 0.0, -6.022], [-6.022, 1.422, -6.022], [0.0, 0.0, -6.022], [-2.007, 1.422, -6.022], [-14.051, 2.833, -4.015], [-10.037, 2.833, -4.015], [-6.022, 2.833, -4.015], [-2.007, 2.833, -4.015], [-12.044, 4.245, -4.015], [-8.029, 4.245, -4.015], [-4.015, 4.245, -4.015], [0.0, 4.245, -4.015], [-12.044, 0.0, -2.007], [-14.051, 1.422, -2.007], [-8.029, 0.0, -2.007], [-10.037, 1.422, -2.007], [-4.015, 0.0, -2.007], [-6.022, 1.422, -2.007], [0.0, 0.0, -2.007], [-2.007, 1.422, -2.007], [-14.051, 2.833, 0.0], [-10.037, 2.833, 0.0], [-6.022, 2.833, 0.0], [-2.007, 2.833, 0.0], [-12.044, 4.245, 0.0], [-8.029, 4.245, 0.0], [-4.015, 4.245, 0.0], [0.0, 4.245, 0.0], [-12.044, 0.0, 2.007], [-14.051, 1.422, 2.007], [-8.029, 0.0, 2.007], [-10.037, 1.422, 2.007], [-4.015, 0.0, 2.007], [-6.022, 1.422, 2.007], [0.0, 0.0, 2.007], [-2.007, 1.422, 2.007], [-14.051, 2.833, 4.015], [-10.037, 2.833, 4.015], [-6.022, 2.833, 4.015], [-2.007, 2.833, 4.015], [-12.044, 4.245, 4.015], [-8.029, 4.245, 4.015], [-4.015, 4.245, 4.015], [0.0, 4.245, 4.015], [-12.044, 0.0, 6.022], [-14.051, 1.422, 6.022], [-8.029, 0.0, 6.022], [-10.037, 1.422, 6.022], [-4.015, 0.0, 6.022], [-6.022, 1.422, 6.022], [0.0, 0.0, 6.022], [-2.007, 1.422, 6.022], [-16.054, 4.235, 7.994], [-4.03, 4.242, 8.024], [-12.033, 4.25, 8.035], [-8.029, 4.246, 8.041], [-2.019, 2.844, 8.009], [-14.036, 2.84, 8.022], [-10.03, 2.826, 8.039], [-6.031, 2.82, 8.05], [-16.046, 5.698, 9.949], [-4.031, 5.652, 10.033], [-12.039, 5.681, 10.04], [-8.023, 5.645, 10.071], [-2.017, 1.401, 9.982], [-14.039, 1.437, 10.029], [-10.029, 1.418, 10.059], [-6.028, 1.408, 10.081], [-16.056, 4.273, 11.912], [-1.996, 2.84, 11.949], [-4.017, 4.2, 12.023], [-8.019, 4.191, 12.079], [-12.06, 4.293, 12.068], [-14.057, 2.878, 12.024], [-10.074, 2.854, 12.056], [-6.012, 2.764, 12.137], [-16.025, 5.582, 13.986], [-1.961, 1.418, 13.953], [-10.054, 1.449, 14.063], [-8.125, 5.547, 14.128], [-12.098, 5.646, 14.144], [-14.112, 1.573, 14.096], [-3.942, 5.44, 14.149], [-5.997, 1.314, 14.196], [-0.946, 3.441, 15.176], [-10.283, 4.841, 16.345], [-12.856, 4.776, 16.406], [-7.658, 4.712, 16.448], [-10.292, 2.068, 16.404], [-7.601, 1.98, 16.411], [-5.02, 4.757, 16.439], [-12.958, 1.985, 16.402], [-2.548, 4.882, 16.433], [-15.529, 4.885, 16.429], [-5.038, 2.023, 16.429], [-2.401, 1.903, 16.459], [-15.506, 1.869, 16.479], [-0.959, 3.385, 18.161], [-0.962, 0.526, 18.172], [-11.617, 0.553, 18.2], [-6.318, 0.566, 18.219], [-8.977, 3.388, 18.233], [-14.296, 3.374, 18.199], [-3.65, 3.399, 18.26], [-11.62, 3.354, 18.255], [-6.316, 3.442, 18.282], [-8.972, 0.562, 18.281], [-14.29, 0.484, 18.3], [-3.667, 0.608, 18.331], [-2.276, 4.814, 20.061], [-15.673, 1.957, 20.034], [-7.64, 4.828, 20.108], [-4.985, 2.013, 20.105], [-12.969, 4.758, 20.084], [-10.312, 1.962, 20.089], [-15.679, 4.76, 20.05], [-12.98, 1.947, 20.074], [-4.98, 4.835, 20.105], [-2.265, 2.0, 20.062], [-10.309, 4.798, 20.08], [-7.64, 1.988, 20.089], [-0.946, 3.381, 21.895], [-14.333, 0.53, 21.879], [-6.308, 3.407, 21.932], [-3.617, 0.572, 21.895], [-11.645, 3.373, 21.911], [-8.978, 0.559, 21.914], [-0.945, 0.55, 21.885], [-14.329, 3.364, 21.886], [-6.302, 0.576, 21.926], [-3.622, 3.402, 21.902], [-11.65, 0.539, 21.904], [-8.977, 3.39, 21.915], [-2.284, 4.806, 23.726], [-15.669, 1.957, 23.715], [-7.64, 4.818, 23.749], [-4.959, 1.989, 23.745], [-12.991, 4.784, 23.722], [-10.312, 1.965, 23.741], [-15.669, 4.786, 23.715], [-12.991, 1.952, 23.719], [-4.957, 4.822, 23.739], [-2.284, 1.975, 23.727], [-10.312, 4.8, 23.74], [-7.64, 1.982, 23.751], [-0.95, 3.378, 25.555], [-14.33, 0.534, 25.534], [-6.298, 3.413, 25.582], [-3.617, 0.565, 25.556], [-11.649, 3.37, 25.56], [-8.98, 0.559, 25.57], [-0.947, 0.543, 25.549], [-14.33, 3.364, 25.545], [-6.298, 0.571, 25.577], [-3.621, 3.402, 25.571], [-11.653, 0.538, 25.556], [-8.976, 3.396, 25.579], [-2.282, 4.816, 27.408], [-15.658, 1.929, 27.362], [-7.66, 4.85, 27.409], [-4.949, 1.994, 27.394], [-12.994, 4.773, 27.358], [-10.313, 1.948, 27.394], [-15.663, 4.778, 27.356], [-13.001, 1.925, 27.364], [-4.937, 4.856, 27.404], [-2.286, 1.958, 27.384], [-10.318, 4.804, 27.412], [-7.649, 1.988, 27.403]]}}, {"contact_face": "(100)", "contact_strains_percent": [6.2, -0.1], "area_angstrom2": 91.0, "formula": "Al28As63Ga32V24Zn84", "electron_barrier_eV": 1.11, "hole_barrier_eV": 0.62, "interface_energy_J_per_m2": 0.99, "rough_electron_barriers_at_the_semiconductors_upper_and_lower_faces_from_the_field_in_its_middle_eV": [1.19, 1.04], "k_mesh": [4, 2, 1], "largest_force_eV_per_angstrom": 0.092, "relaxation_settled": true, "thickest_mixed_layer_angstrom": 0.0, "contact_atoms": 108, "contact_atoms_over_3.6_angstrom_from_the_semiconductors": 81, "structure_from_the_learned_potential": {"lattice_angstrom": [[8.029, 0.0, 0.0], [0.0, 11.333, 0.0], [0.359, -3.782, 47.776]], "species": ["V", "V", "V", "V", "Zn", "Zn", "V", "Zn", "Zn", "V", "Zn", "Zn", "Zn", "Zn", "Zn", "Zn", "Zn", "Zn", "Zn", "Zn", "Zn", "Zn", "Zn", "Zn", "As", "As", "Ga", "As", "Ga", "As", "As", "Ga", "Ga", "Al", "Al", "As", "Al", "As", "Al", "As", "As", "As", "As", "As", "As", "Ga", "Ga", "Ga", "Ga", "Al", "Al", "Al", "Al", "As", "As", "As", "As", "Ga", "As", "Ga", "As", "Ga", "As", "Ga", "As", "Al", "Al", "Al", "Al", "As", "As", "As", "As", "Ga", "As", "Ga", "As", "Ga", "As", "Ga", "As", "Al", "Al", "Al", "Al", "As", "As", "As", "As", "Ga", "As", "Ga", "As", "Ga", "As", "Ga", "As", "Al", "Al", "Al", "Al", "As", "As", "As", "As", "Ga", "As", "Ga", "As", "Ga", "As", "Ga", "As", "As", "As", "As", "As", "Al", "Al", "Al", "Al", "Ga", "Ga", "Ga", "Ga", "As", "As", "As", "As", "As", "As", "As", "As", "Al", "Al", "Al", "Al", "Ga", "Ga", "As", "As", "Ga", "Ga", "As", "As", "As", "As", "Zn", "Zn", "Zn", "Zn", "Zn", "Zn", "Zn", "Zn", "Zn", "Zn", "Zn", "Zn", "Zn", "Zn", "V", "V", "Zn", "Zn", "V", "V", "V", "Zn", "Zn", "V", "Zn", "Zn", "Zn", "Zn", "Zn", "Zn", "Zn", "Zn", "Zn", "Zn", "Zn", "Zn", "V", "V", "V", "V", "V", "V", "Zn", "Zn", "Zn", "Zn", "Zn", "Zn", "Zn", "Zn", "Zn", "Zn", "Zn", "Zn", "Zn", "Zn", "Zn", "Zn", "Zn", "Zn", "V", "V", "V", "V", "V", "V", "Zn", "Zn", "Zn", "Zn", "Zn", "Zn", "Zn", "Zn", "Zn", "Zn", "Zn", "Zn", "Zn", "Zn", "Zn", "Zn", "Zn", "Zn"], "cartesian_positions_angstrom": [[7.362, 6.23, -18.378], [3.355, 6.243, -18.373], [3.41, 2.574, -18.352], [7.44, 2.541, -18.324], [5.327, 8.086, -18.314], [5.409, 0.668, -18.291], [7.39, 9.996, -18.296], [1.355, 0.628, -18.274], [5.433, 4.364, -18.255], [3.264, 10.008, -18.207], [1.405, 4.386, -18.235], [1.309, 8.139, -18.202], [5.567, 10.022, -16.637], [3.381, 0.868, -16.617], [7.381, 0.693, -16.509], [5.324, 6.207, -16.477], [1.144, 6.221, -16.432], [7.201, 8.034, -16.405], [1.398, 2.53, -16.383], [5.462, 2.521, -16.375], [3.502, 4.324, -16.392], [7.472, 4.311, -16.383], [3.174, 7.689, -16.318], [1.009, 10.094, -16.294], [3.404, 9.973, -15.547], [6.172, 7.104, -14.174], [4.093, 5.441, -14.172], [5.968, 1.466, -14.118], [8.028, 5.432, -14.128], [2.096, 6.934, -14.089], [1.917, 1.656, -14.024], [0.078, 11.362, -14.068], [3.906, 11.56, -13.703], [5.976, 8.499, -12.144], [1.958, 8.455, -12.132], [7.999, 9.895, -12.117], [6.072, 2.804, -12.03], [4.107, 4.241, -12.028], [2.05, 2.922, -11.962], [0.016, 4.235, -11.999], [3.954, 9.89, -11.952], [6.019, 7.131, -10.083], [2.005, 7.092, -10.078], [6.035, 1.382, -10.038], [2.022, 1.409, -10.031], [0.016, 11.308, -10.058], [4.033, 5.688, -10.04], [8.013, 5.694, -10.029], [4.016, 11.311, -9.954], [2.005, 8.481, -8.043], [6.025, 2.828, -8.038], [6.032, 8.496, -8.037], [2.002, 2.837, -8.029], [4.016, 4.246, -8.04], [0.01, 9.902, -8.037], [8.023, 4.25, -8.034], [4.015, 9.882, -7.986], [8.029, 0.0, -6.022], [6.022, 7.089, -6.022], [8.029, 5.667, -6.022], [6.022, 1.422, -6.022], [4.015, 0.0, -6.022], [2.007, 7.089, -6.022], [4.015, 5.667, -6.022], [2.007, 1.422, -6.022], [6.022, 8.5, -4.015], [6.022, 2.833, -4.015], [2.007, 8.5, -4.015], [2.007, 2.833, -4.015], [8.029, 9.911, -4.015], [8.029, 4.245, -4.015], [4.015, 9.911, -4.015], [4.015, 4.245, -4.015], [8.029, 0.0, -2.007], [6.022, 7.089, -2.007], [8.029, 5.667, -2.007], [6.022, 1.422, -2.007], [4.015, 0.0, -2.007], [2.007, 7.089, -2.007], [4.015, 5.667, -2.007], [2.007, 1.422, -2.007], [6.022, 8.5, 0.0], [6.022, 2.833, 0.0], [2.007, 8.5, 0.0], [2.007, 2.833, 0.0], [8.029, 9.911, 0.0], [8.029, 4.245, 0.0], [4.015, 9.911, 0.0], [4.015, 4.245, 0.0], [8.029, 0.0, 2.007], [6.022, 7.089, 2.007], [8.029, 5.667, 2.007], [6.022, 1.422, 2.007], [4.015, 0.0, 2.007], [2.007, 7.089, 2.007], [4.015, 5.667, 2.007], [2.007, 1.422, 2.007], [6.022, 8.5, 4.015], [6.022, 2.833, 4.015], [2.007, 8.5, 4.015], [2.007, 2.833, 4.015], [8.029, 9.911, 4.015], [8.029, 4.245, 4.015], [4.015, 9.911, 4.015], [4.015, 4.245, 4.015], [8.029, 0.0, 6.022], [6.022, 7.089, 6.022], [8.029, 5.667, 6.022], [6.022, 1.422, 6.022], [4.015, 0.0, 6.022], [2.007, 7.089, 6.022], [4.015, 5.667, 6.022], [2.007, 1.422, 6.022], [4.014, 9.878, 7.99], [-0.001, 9.88, 7.992], [8.025, 4.256, 8.043], [4.011, 4.257, 8.045], [2.005, 2.836, 8.037], [6.019, 2.836, 8.037], [6.02, 8.479, 8.05], [2.005, 8.479, 8.05], [4.021, 11.295, 9.969], [0.007, 11.296, 9.972], [8.019, 5.703, 10.043], [4.004, 5.702, 10.048], [6.03, 1.384, 10.031], [2.017, 1.385, 10.031], [1.995, 7.125, 10.11], [6.01, 7.125, 10.11], [0.014, 4.232, 11.992], [3.99, 9.892, 11.997], [8.007, 9.894, 12.0], [4.031, 4.238, 12.006], [6.024, 2.876, 11.983], [2.011, 2.879, 11.982], [6.003, 8.464, 12.205], [1.987, 8.459, 12.208], [3.925, 0.277, 13.712], [7.939, 0.269, 13.725], [1.914, 1.638, 14.096], [5.931, 1.639, 14.098], [0.104, 5.366, 14.164], [4.108, 5.38, 14.179], [2.14, 6.916, 14.179], [6.172, 6.92, 14.176], [3.836, 9.951, 15.55], [7.856, 9.946, 15.568], [7.791, 4.302, 16.457], [3.762, 4.281, 16.465], [7.482, 7.74, 16.497], [1.746, 2.48, 16.509], [5.766, 2.483, 16.512], [5.512, 6.197, 16.559], [1.538, 6.256, 16.575], [3.528, 7.806, 16.608], [3.749, 0.762, 16.851], [7.762, 0.764, 16.852], [5.799, 10.05, 16.892], [1.793, 10.046, 16.898], [1.729, 4.375, 18.347], [5.749, 4.37, 18.358], [7.758, 2.582, 18.493], [3.741, 2.58, 18.495], [5.707, 8.052, 18.496], [1.684, 8.06, 18.515], [7.755, 9.994, 18.525], [3.746, 10.005, 18.535], [7.712, 6.204, 18.512], [1.74, 0.696, 18.541], [5.755, 0.695, 18.542], [3.694, 6.192, 18.527], [7.738, 8.119, 20.318], [7.74, 4.379, 20.352], [7.755, 0.618, 20.313], [3.728, 8.121, 20.319], [3.725, 4.373, 20.358], [3.741, 0.622, 20.315], [1.707, 6.22, 20.333], [1.724, 2.537, 20.326], [1.726, 10.041, 20.321], [5.724, 6.224, 20.329], [5.74, 2.535, 20.327], [5.743, 10.037, 20.32], [7.739, 6.261, 22.166], [7.745, 2.489, 22.167], [7.746, 10.037, 22.135], [3.725, 6.262, 22.166], [3.731, 2.485, 22.17], [3.732, 10.04, 22.132], [1.719, 8.148, 22.146], [1.718, 4.376, 22.178], [1.725, 0.605, 22.144], [5.734, 8.147, 22.146], [5.734, 4.377, 22.176], [5.74, 0.605, 22.145], [7.743, 8.148, 23.982], [7.739, 4.384, 23.996], [7.748, 0.587, 23.975], [3.73, 8.152, 23.981], [3.728, 4.385, 23.993], [3.733, 0.586, 23.984], [1.716, 6.273, 23.995], [1.722, 2.486, 23.99], [1.727, 10.034, 23.972], [5.732, 6.272, 23.996], [5.734, 2.489, 23.992], [5.735, 10.032, 23.972], [7.734, 6.271, 25.836], [7.746, 2.484, 25.8], [7.753, 10.027, 25.798], [3.726, 6.273, 25.828], [3.722, 2.5, 25.808], [3.734, 10.018, 25.816], [1.722, 8.151, 25.832], [1.713, 4.389, 25.822], [1.726, 0.59, 25.802], [5.736, 8.148, 25.838], [5.73, 4.394, 25.834], [5.74, 0.586, 25.794], [7.753, 8.156, 27.661], [7.741, 4.365, 27.64], [7.755, 0.586, 27.605], [3.73, 8.143, 27.684], [3.704, 4.386, 27.66], [3.736, 0.605, 27.593], [1.713, 6.258, 27.67], [1.71, 2.489, 27.637], [1.735, 10.052, 27.645], [5.706, 6.271, 27.702], [5.73, 2.466, 27.61], [5.762, 10.054, 27.636]]}, "structure_relaxed_in_r2scan": {"lattice_angstrom": [[8.029, 0.0, 0.0], [0.0, 11.333, 0.0], [0.378, -3.793, 47.814]], "species": ["V", "V", "V", "V", "Zn", "Zn", "V", "Zn", "Zn", "V", "Zn", "Zn", "Zn", "Zn", "Zn", "Zn", "Zn", "Zn", "Zn", "Zn", "Zn", "Zn", "Zn", "Zn", "As", "As", "Ga", "As", "Ga", "As", "As", "Ga", "Ga", "Al", "Al", "As", "Al", "As", "Al", "As", "As", "As", "As", "As", "As", "Ga", "Ga", "Ga", "Ga", "Al", "Al", "Al", "Al", "As", "As", "As", "As", "Ga", "As", "Ga", "As", "Ga", "As", "Ga", "As", "Al", "Al", "Al", "Al", "As", "As", "As", "As", "Ga", "As", "Ga", "As", "Ga", "As", "Ga", "As", "Al", "Al", "Al", "Al", "As", "As", "As", "As", "Ga", "As", "Ga", "As", "Ga", "As", "Ga", "As", "Al", "Al", "Al", "Al", "As", "As", "As", "As", "Ga", "As", "Ga", "As", "Ga", "As", "Ga", "As", "As", "As", "As", "As", "Al", "Al", "Al", "Al", "Ga", "Ga", "Ga", "Ga", "As", "As", "As", "As", "As", "As", "As", "As", "Al", "Al", "Al", "Al", "Ga", "Ga", "As", "As", "Ga", "Ga", "As", "As", "As", "As", "Zn", "Zn", "Zn", "Zn", "Zn", "Zn", "Zn", "Zn", "Zn", "Zn", "Zn", "Zn", "Zn", "Zn", "V", "V", "Zn", "Zn", "V", "V", "V", "Zn", "Zn", "V", "Zn", "Zn", "Zn", "Zn", "Zn", "Zn", "Zn", "Zn", "Zn", "Zn", "Zn", "Zn", "V", "V", "V", "V", "V", "V", "Zn", "Zn", "Zn", "Zn", "Zn", "Zn", "Zn", "Zn", "Zn", "Zn", "Zn", "Zn", "Zn", "Zn", "Zn", "Zn", "Zn", "Zn", "V", "V", "V", "V", "V", "V", "Zn", "Zn", "Zn", "Zn", "Zn", "Zn", "Zn", "Zn", "Zn", "Zn", "Zn", "Zn", "Zn", "Zn", "Zn", "Zn", "Zn", "Zn"], "cartesian_positions_angstrom": [[7.355, 6.245, -18.389], [3.349, 6.259, -18.389], [3.398, 2.547, -18.356], [7.413, 2.525, -18.328], [5.304, 8.112, -18.316], [5.361, 0.66, -18.271], [7.349, 10.046, -18.248], [1.341, 0.644, -18.26], [5.427, 4.36, -18.292], [3.246, 10.056, -18.15], [1.406, 4.386, -18.253], [1.294, 8.168, -18.208], [5.515, 10.012, -16.575], [3.344, 0.954, -16.497], [7.333, 0.741, -16.471], [5.357, 6.186, -16.512], [1.167, 6.23, -16.464], [7.205, 8.044, -16.425], [1.339, 2.566, -16.377], [5.428, 2.556, -16.372], [3.504, 4.344, -16.459], [7.461, 4.336, -16.426], [3.23, 7.7, -16.331], [0.939, 10.11, -16.27], [3.267, 9.986, -15.542], [6.16, 7.119, -14.189], [4.109, 5.427, -14.203], [5.996, 1.439, -14.142], [8.009, 5.421, -14.172], [2.105, 6.929, -14.106], [1.952, 1.655, -14.043], [0.132, 11.354, -14.032], [3.939, 11.53, -13.695], [5.99, 8.488, -12.142], [1.97, 8.439, -12.134], [8.013, 9.883, -12.089], [6.099, 2.793, -12.042], [4.128, 4.236, -12.035], [2.067, 2.921, -11.968], [0.033, 4.245, -12.008], [3.966, 9.872, -11.94], [6.032, 7.122, -10.078], [2.018, 7.075, -10.079], [6.043, 1.378, -10.04], [2.028, 1.407, -10.032], [0.024, 11.307, -10.05], [4.051, 5.676, -10.045], [8.023, 5.687, -10.032], [4.022, 11.312, -9.96], [2.013, 8.478, -8.048], [6.03, 2.828, -8.04], [6.037, 8.496, -8.038], [2.008, 2.837, -8.03], [4.023, 4.249, -8.038], [0.017, 9.904, -8.034], [8.028, 4.253, -8.034], [4.02, 9.888, -7.989], [8.029, 0.0, -6.022], [6.022, 7.089, -6.022], [8.029, 5.667, -6.022], [6.022, 1.422, -6.022], [4.015, 0.0, -6.022], [2.007, 7.089, -6.022], [4.015, 5.667, -6.022], [2.007, 1.422, -6.022], [6.022, 8.5, -4.015], [6.022, 2.833, -4.015], [2.007, 8.5, -4.015], [2.007, 2.833, -4.015], [8.029, 9.911, -4.015], [8.029, 4.245, -4.015], [4.015, 9.911, -4.015], [4.015, 4.245, -4.015], [8.029, 0.0, -2.007], [6.022, 7.089, -2.007], [8.029, 5.667, -2.007], [6.022, 1.422, -2.007], [4.015, 0.0, -2.007], [2.007, 7.089, -2.007], [4.015, 5.667, -2.007], [2.007, 1.422, -2.007], [6.022, 8.5, 0.0], [6.022, 2.833, 0.0], [2.007, 8.5, 0.0], [2.007, 2.833, 0.0], [8.029, 9.911, 0.0], [8.029, 4.245, 0.0], [4.015, 9.911, 0.0], [4.015, 4.245, 0.0], [8.029, 0.0, 2.007], [6.022, 7.089, 2.007], [8.029, 5.667, 2.007], [6.022, 1.422, 2.007], [4.015, 0.0, 2.007], [2.007, 7.089, 2.007], [4.015, 5.667, 2.007], [2.007, 1.422, 2.007], [6.022, 8.5, 4.015], [6.022, 2.833, 4.015], [2.007, 8.5, 4.015], [2.007, 2.833, 4.015], [8.029, 9.911, 4.015], [8.029, 4.245, 4.015], [4.015, 9.911, 4.015], [4.015, 4.245, 4.015], [8.029, 0.0, 6.022], [6.022, 7.089, 6.022], [8.029, 5.667, 6.022], [6.022, 1.422, 6.022], [4.015, 0.0, 6.022], [2.007, 7.089, 6.022], [4.015, 5.667, 6.022], [2.007, 1.422, 6.022], [4.015, 9.885, 7.991], [0.001, 9.886, 7.993], [8.027, 4.262, 8.039], [4.013, 4.263, 8.041], [2.007, 2.839, 8.036], [6.021, 2.839, 8.036], [6.022, 8.482, 8.05], [2.007, 8.482, 8.051], [4.022, 11.299, 9.972], [0.008, 11.301, 9.974], [8.023, 5.704, 10.043], [4.008, 5.703, 10.047], [6.03, 1.385, 10.026], [2.018, 1.386, 10.026], [1.999, 7.122, 10.106], [6.014, 7.121, 10.106], [0.017, 4.246, 11.992], [3.996, 9.89, 11.992], [8.013, 9.891, 11.993], [4.033, 4.252, 12.002], [6.027, 2.881, 11.978], [2.014, 2.882, 11.978], [6.01, 8.462, 12.201], [1.994, 8.458, 12.204], [3.925, 0.291, 13.695], [7.939, 0.283, 13.703], [1.911, 1.635, 14.09], [5.928, 1.635, 14.091], [0.079, 5.331, 14.22], [4.089, 5.344, 14.232], [2.127, 6.922, 14.184], [6.152, 6.919, 14.176], [3.825, 9.941, 15.538], [7.842, 9.941, 15.553], [7.792, 4.292, 16.508], [3.772, 4.284, 16.512], [7.507, 7.717, 16.433], [1.751, 2.49, 16.496], [5.764, 2.491, 16.496], [5.531, 6.201, 16.596], [1.536, 6.221, 16.603], [3.51, 7.748, 16.482], [3.751, 0.789, 16.783], [7.764, 0.796, 16.78], [5.798, 10.056, 16.851], [1.791, 10.057, 16.853], [1.739, 4.367, 18.37], [5.754, 4.366, 18.372], [7.76, 2.551, 18.495], [3.744, 2.549, 18.496], [5.713, 8.075, 18.488], [1.693, 8.079, 18.496], [7.761, 10.008, 18.476], [3.748, 10.009, 18.482], [7.714, 6.233, 18.515], [1.737, 0.687, 18.516], [5.753, 0.686, 18.516], [3.699, 6.234, 18.523], [7.736, 8.141, 20.317], [7.735, 4.374, 20.339], [7.748, 0.612, 20.311], [3.722, 8.145, 20.319], [3.721, 4.373, 20.341], [3.733, 0.61, 20.311], [1.705, 6.228, 20.324], [1.724, 2.53, 20.322], [1.725, 10.043, 20.325], [5.723, 6.229, 20.323], [5.74, 2.53, 20.322], [5.74, 10.041, 20.324], [7.736, 6.262, 22.149], [7.744, 2.491, 22.156], [7.747, 10.044, 22.133], [3.723, 6.263, 22.146], [3.731, 2.49, 22.157], [3.732, 10.044, 22.138], [1.72, 8.147, 22.146], [1.719, 4.377, 22.173], [1.728, 0.608, 22.148], [5.735, 8.147, 22.147], [5.734, 4.377, 22.173], [5.741, 0.608, 22.148], [7.745, 8.148, 23.987], [7.738, 4.381, 23.998], [7.752, 0.596, 23.986], [3.73, 8.146, 23.989], [3.725, 4.385, 23.998], [3.737, 0.596, 23.995], [1.715, 6.272, 23.997], [1.722, 2.492, 24.0], [1.727, 10.035, 23.982], [5.728, 6.271, 23.998], [5.736, 2.492, 24.001], [5.74, 10.036, 23.982], [7.732, 6.269, 25.848], [7.747, 2.494, 25.842], [7.757, 10.029, 25.822], [3.72, 6.27, 25.854], [3.724, 2.501, 25.841], [3.734, 10.027, 25.832], [1.722, 8.148, 25.844], [1.714, 4.388, 25.844], [1.73, 0.594, 25.814], [5.738, 8.148, 25.842], [5.729, 4.39, 25.849], [5.743, 0.591, 25.812], [7.744, 8.15, 27.685], [7.737, 4.388, 27.68], [7.755, 0.58, 27.63], [3.719, 8.14, 27.696], [3.7, 4.399, 27.688], [3.73, 0.592, 27.626], [1.707, 6.26, 27.711], [1.716, 2.487, 27.666], [1.731, 10.049, 27.667], [5.707, 6.276, 27.722], [5.733, 2.472, 27.642], [5.76, 10.041, 27.654]]}}, {"contact_face": "(110)", "contact_strains_percent": [6.2, 6.0], "area_angstrom2": 45.5, "formula": "Al12As28Ga12V10Zn32", "electron_barrier_eV": 0.96, "hole_barrier_eV": 0.78, "interface_energy_J_per_m2": 0.67, "rough_electron_barriers_at_the_semiconductors_upper_and_lower_faces_from_the_field_in_its_middle_eV": [0.77, 1.15], "k_mesh": [4, 4, 1], "largest_force_eV_per_angstrom": 0.064, "relaxation_settled": true, "thickest_mixed_layer_angstrom": 0.0, "contact_atoms": 42, "contact_atoms_over_3.6_angstrom_from_the_semiconductors": 28, "structure_from_the_learned_potential": {"lattice_angstrom": [[4.015, 5.667, 0.0], [-4.015, 5.667, 0.0], [1.999, -2.31, 40.307]], "species": ["Zn", "Zn", "Zn", "Zn", "V", "V", "Zn", "Zn", "Zn", "Zn", "As", "As", "As", "As", "Al", "Al", "As", "As", "Ga", "Ga", "Al", "Al", "As", "As", "Ga", "As", "Ga", "As", "Al", "Al", "As", "As", "Ga", "As", "Ga", "As", "Al", "Al", "As", "As", "Ga", "As", "Ga", "As", "Al", "Al", "As", "As", "Ga", "As", "Ga", "As", "As", "As", "Al", "Al", "Ga", "Ga", "As", "As", "As", "As", "Zn", "Zn", "Zn", "Zn", "V", "V", "Zn", "Zn", "Zn", "Zn", "Zn", "Zn", "V", "V", "Zn", "Zn", "Zn", "Zn", "Zn", "Zn", "V", "V", "Zn", "Zn", "Zn", "Zn", "Zn", "Zn", "V", "V", "Zn", "Zn"], "cartesian_positions_angstrom": [[0.006, 1.94, -17.113], [0.006, 7.606, -17.113], [0.006, 10.399, -16.944], [0.006, 4.734, -16.944], [-2.004, 6.216, -16.001], [2.013, 6.216, -16.001], [-2.0, 3.391, -15.761], [2.013, 3.392, -15.761], [0.002, 5.486, -14.31], [0.002, 11.152, -14.31], [-2.005, 7.195, -13.952], [2.01, 7.195, -13.952], [0.004, 4.29, -12.144], [0.004, 9.957, -12.143], [2.012, 8.582, -11.915], [-2.003, 8.582, -11.915], [-2.003, 7.079, -10.01], [2.012, 7.079, -10.01], [0.004, 5.661, -10.078], [0.004, 11.328, -10.078], [2.008, 8.512, -8.019], [-2.007, 8.512, -8.019], [0.001, 9.921, -8.047], [0.001, 4.254, -8.048], [4.015, 5.667, -6.022], [-2.007, 7.089, -6.022], [0.0, 5.667, -6.022], [2.007, 7.089, -6.022], [2.007, 2.833, -4.015], [2.007, 8.5, -4.015], [0.0, 9.911, -4.015], [0.0, 4.245, -4.015], [4.015, 5.667, -2.007], [-2.007, 7.089, -2.007], [0.0, 5.667, -2.007], [2.007, 7.089, -2.007], [-2.007, 8.5, 0.0], [2.007, 8.5, 0.0], [0.0, 9.911, 0.0], [0.0, 4.245, 0.0], [4.015, 5.667, 2.007], [-2.007, 7.089, 2.007], [0.0, 5.667, 2.007], [2.007, 7.089, 2.007], [-2.007, 8.5, 4.015], [2.007, 8.5, 4.015], [0.0, 9.911, 4.015], [0.0, 4.245, 4.015], [4.015, 5.667, 6.022], [-2.007, 7.089, 6.022], [0.0, 5.667, 6.022], [2.007, 7.089, 6.022], [-0.002, 9.875, 7.98], [-0.002, 4.208, 7.98], [-2.01, 8.466, 8.078], [2.005, 8.466, 8.078], [-0.005, 11.393, 9.862], [-0.005, 5.726, 9.862], [-2.012, 7.115, 10.203], [2.003, 7.116, 10.203], [0.001, 4.112, 11.783], [0.001, 9.779, 11.783], [2.013, 8.129, 12.586], [-2.001, 8.129, 12.586], [2.008, 5.435, 12.952], [-2.006, 5.435, 12.952], [0.0, 9.638, 14.11], [0.0, 3.971, 14.11], [0.001, 6.842, 14.099], [0.001, 1.175, 14.099], [2.008, 8.189, 15.308], [-2.007, 8.189, 15.308], [2.01, 5.354, 15.449], [-2.005, 5.354, 15.449], [0.002, 1.093, 16.709], [0.002, 6.76, 16.709], [0.002, 3.92, 16.714], [0.002, 9.587, 16.714], [-2.006, 5.337, 18.014], [2.008, 5.337, 18.013], [-2.006, 8.153, 17.985], [2.009, 8.153, 17.985], [0.002, 9.556, 19.256], [0.002, 3.889, 19.256], [0.002, 1.066, 19.328], [0.002, 6.733, 19.328], [2.008, 8.13, 20.646], [-2.007, 8.129, 20.645], [-2.005, 5.321, 20.593], [2.01, 5.322, 20.593], [-0.001, 6.718, 21.974], [-0.001, 1.051, 21.974], [0.002, 9.553, 21.769], [0.003, 3.886, 21.769]]}, "structure_relaxed_in_r2scan": {"lattice_angstrom": [[4.015, 5.667, 0.0], [-4.015, 5.667, 0.0], [2.001, -2.222, 40.322]], "species": ["Zn", "Zn", "Zn", "Zn", "V", "V", "Zn", "Zn", "Zn", "Zn", "As", "As", "As", "As", "Al", "Al", "As", "As", "Ga", "Ga", "Al", "Al", "As", "As", "Ga", "As", "Ga", "As", "Al", "Al", "As", "As", "Ga", "As", "Ga", "As", "Al", "Al", "As", "As", "Ga", "As", "Ga", "As", "Al", "Al", "As", "As", "Ga", "As", "Ga", "As", "As", "As", "Al", "Al", "Ga", "Ga", "As", "As", "As", "As", "Zn", "Zn", "Zn", "Zn", "V", "V", "Zn", "Zn", "Zn", "Zn", "Zn", "Zn", "V", "V", "Zn", "Zn", "Zn", "Zn", "Zn", "Zn", "V", "V", "Zn", "Zn", "Zn", "Zn", "Zn", "Zn", "V", "V", "Zn", "Zn"], "cartesian_positions_angstrom": [[0.005, 1.927, -17.134], [0.005, 7.594, -17.134], [0.006, 10.38, -16.976], [0.006, 4.713, -16.976], [-2.002, 6.254, -15.984], [2.012, 6.254, -15.984], [-2.002, 3.416, -15.77], [2.012, 3.416, -15.77], [0.005, 5.448, -14.338], [0.005, 11.115, -14.338], [-2.003, 7.21, -13.946], [2.012, 7.21, -13.946], [0.004, 4.307, -12.123], [0.004, 9.974, -12.123], [2.011, 8.6, -11.908], [-2.004, 8.6, -11.908], [-2.004, 7.086, -10.003], [2.01, 7.086, -10.003], [0.003, 5.666, -10.073], [0.003, 11.332, -10.072], [2.009, 8.51, -8.016], [-2.006, 8.51, -8.016], [0.002, 9.926, -8.039], [0.002, 4.259, -8.039], [4.015, 5.667, -6.022], [-2.007, 7.089, -6.022], [0.0, 5.667, -6.022], [2.007, 7.089, -6.022], [2.007, 2.833, -4.015], [2.007, 8.5, -4.015], [0.0, 9.911, -4.015], [0.0, 4.245, -4.015], [4.015, 5.667, -2.007], [-2.007, 7.089, -2.007], [0.0, 5.667, -2.007], [2.007, 7.089, -2.007], [-2.007, 8.5, 0.0], [2.007, 8.5, 0.0], [0.0, 9.911, 0.0], [0.0, 4.245, 0.0], [4.015, 5.667, 2.007], [-2.007, 7.089, 2.007], [0.0, 5.667, 2.007], [2.007, 7.089, 2.007], [-2.007, 8.5, 4.015], [2.007, 8.5, 4.015], [0.0, 9.911, 4.015], [0.0, 4.245, 4.015], [4.015, 5.667, 6.022], [-2.007, 7.089, 6.022], [0.0, 5.667, 6.022], [2.007, 7.089, 6.022], [-0.001, 9.882, 7.982], [-0.001, 4.215, 7.982], [-2.008, 8.473, 8.069], [2.006, 8.473, 8.069], [-0.002, 11.393, 9.879], [-0.002, 5.727, 9.879], [-2.009, 7.118, 10.152], [2.006, 7.118, 10.152], [-0.002, 4.127, 11.79], [-0.002, 9.794, 11.79], [2.007, 8.097, 12.551], [-2.008, 8.097, 12.551], [2.007, 5.487, 12.991], [-2.007, 5.487, 12.991], [-0.0, 9.642, 14.093], [-0.0, 3.976, 14.093], [-0.001, 6.829, 14.117], [-0.001, 1.162, 14.117], [2.006, 8.183, 15.313], [-2.008, 8.183, 15.313], [2.007, 5.352, 15.475], [-2.008, 5.352, 15.476], [-0.001, 1.094, 16.709], [-0.001, 6.761, 16.709], [-0.0, 3.924, 16.702], [-0.0, 9.591, 16.702], [-2.008, 5.338, 18.02], [2.007, 5.338, 18.02], [-2.008, 8.163, 17.986], [2.007, 8.163, 17.986], [-0.001, 9.578, 19.282], [-0.001, 3.912, 19.282], [-0.001, 1.077, 19.316], [-0.001, 6.744, 19.316], [2.006, 8.148, 20.637], [-2.009, 8.148, 20.637], [-2.008, 5.332, 20.598], [2.006, 5.332, 20.598], [-0.001, 6.726, 21.951], [-0.001, 1.06, 21.951], [-0.001, 9.545, 21.813], [-0.001, 3.878, 21.813]]}}, {"contact_face": "(210)", "contact_strains_percent": [-0.1, -5.0], "area_angstrom2": 91.0, "formula": "Al25As56Ga28V19Zn63", "electron_barrier_eV": 0.82, "hole_barrier_eV": 0.92, "interface_energy_J_per_m2": 1.26, "rough_electron_barriers_at_the_semiconductors_upper_and_lower_faces_from_the_field_in_its_middle_eV": [0.99, 0.65], "k_mesh": [4, 2, 1], "largest_force_eV_per_angstrom": 0.045, "relaxation_settled": true, "thickest_mixed_layer_angstrom": 0.2, "contact_atoms": 82, "contact_atoms_over_3.6_angstrom_from_the_semiconductors": 53, "structure_from_the_learned_potential": {"lattice_angstrom": [[8.029, 0.0, 0.0], [0.0, 11.333, 0.0], [-3.692, 2.213, 39.891]], "species": ["Zn", "Zn", "Zn", "Zn", "Zn", "Zn", "V", "V", "Zn", "V", "Zn", "Zn", "Zn", "Zn", "Zn", "Zn", "Zn", "Zn", "Zn", "V", "V", "Zn", "Zn", "As", "V", "Al", "As", "As", "As", "As", "As", "As", "As", "Ga", "Ga", "Ga", "Ga", "Al", "Al", "Al", "Al", "As", "As", "As", "As", "Ga", "As", "Ga", "As", "Ga", "As", "Ga", "As", "Al", "Al", "Al", "Al", "As", "As", "As", "As", "Ga", "As", "Ga", "As", "Ga", "As", "Ga", "As", "Al", "Al", "Al", "Al", "As", "As", "As", "As", "Ga", "As", "Ga", "As", "Ga", "As", "Ga", "As", "Al", "Al", "Al", "Al", "As", "As", "As", "As", "Ga", "As", "Ga", "As", "Ga", "As", "Ga", "As", "As", "As", "As", "As", "Al", "Al", "Al", "Al", "Ga", "Ga", "Ga", "As", "Ga", "As", "As", "As", "As", "Al", "As", "Al", "Al", "As", "Al", "As", "Ga", "As", "Ga", "As", "Ga", "As", "As", "Ga", "Zn", "Zn", "Zn", "Zn", "Zn", "Zn", "Zn", "V", "Zn", "Zn", "Zn", "Zn", "Zn", "Zn", "Zn", "Zn", "Zn", "Zn", "V", "V", "V", "Zn", "Zn", "Zn", "Zn", "Zn", "Zn", "Zn", "Zn", "Zn", "Zn", "V", "V", "V", "Zn", "Zn", "Zn", "Zn", "Zn", "Zn", "Zn", "Zn", "Zn", "V", "V", "V", "Zn", "Zn", "Zn", "Zn", "Zn", "Zn", "Zn", "Zn", "Zn", "V", "V", "V"], "cartesian_positions_angstrom": [[2.958, 4.34, -15.638], [6.949, 6.2, -15.636], [6.95, 2.468, -15.606], [2.936, 0.55, -15.563], [6.903, 9.993, -15.457], [2.98, 8.152, -15.523], [1.406, 2.447, -14.891], [1.398, 6.258, -14.871], [5.341, 4.281, -14.775], [1.347, 9.971, -14.664], [5.388, 8.003, -14.661], [5.404, 0.727, -14.637], [7.865, 4.329, -14.146], [3.95, 10.149, -14.038], [7.832, 7.991, -13.84], [3.787, 6.237, -13.827], [7.888, 0.72, -13.78], [3.69, 2.321, -13.657], [2.153, 4.447, -13.11], [6.317, 5.981, -12.979], [6.264, 2.595, -12.785], [1.771, 7.193, -12.532], [1.391, 2.155, -12.343], [7.982, 10.105, -12.241], [5.863, 11.449, -12.115], [5.954, 8.492, -12.075], [4.524, 4.384, -12.059], [3.916, 9.834, -11.723], [7.803, 4.231, -11.697], [6.047, 1.641, -10.262], [2.066, 7.077, -10.124], [1.959, 1.491, -10.091], [6.068, 7.052, -10.047], [0.04, 11.332, -10.029], [4.044, 5.634, -9.95], [3.964, 11.483, -9.94], [0.081, 5.725, -9.798], [2.032, 8.502, -8.08], [6.028, 8.516, -8.035], [1.98, 2.807, -8.033], [6.005, 2.828, -8.024], [8.032, 9.902, -8.052], [4.035, 9.947, -8.033], [3.998, 4.197, -8.008], [8.014, 4.195, -7.951], [8.029, 0.0, -6.022], [6.022, 7.089, -6.022], [8.029, 5.667, -6.022], [6.022, 1.422, -6.022], [4.015, 0.0, -6.022], [2.007, 7.089, -6.022], [4.015, 5.667, -6.022], [2.007, 1.422, -6.022], [6.022, 8.5, -4.015], [6.022, 2.833, -4.015], [2.007, 8.5, -4.015], [2.007, 2.833, -4.015], [8.029, 9.911, -4.015], [8.029, 4.245, -4.015], [4.015, 9.911, -4.015], [4.015, 4.245, -4.015], [8.029, 0.0, -2.007], [6.022, 7.089, -2.007], [8.029, 5.667, -2.007], [6.022, 1.422, -2.007], [4.015, 0.0, -2.007], [2.007, 7.089, -2.007], [4.015, 5.667, -2.007], [2.007, 1.422, -2.007], [6.022, 8.5, 0.0], [6.022, 2.833, 0.0], [2.007, 8.5, 0.0], [2.007, 2.833, 0.0], [8.029, 9.911, 0.0], [8.029, 4.245, 0.0], [4.015, 9.911, 0.0], [4.015, 4.245, 0.0], [8.029, 0.0, 2.007], [6.022, 7.089, 2.007], [8.029, 5.667, 2.007], [6.022, 1.422, 2.007], [4.015, 0.0, 2.007], [2.007, 7.089, 2.007], [4.015, 5.667, 2.007], [2.007, 1.422, 2.007], [6.022, 8.5, 4.015], [6.022, 2.833, 4.015], [2.007, 8.5, 4.015], [2.007, 2.833, 4.015], [8.029, 9.911, 4.015], [8.029, 4.245, 4.015], [4.015, 9.911, 4.015], [4.015, 4.245, 4.015], [8.029, 0.0, 6.022], [6.022, 7.089, 6.022], [8.029, 5.667, 6.022], [6.022, 1.422, 6.022], [4.015, 0.0, 6.022], [2.007, 7.089, 6.022], [4.015, 5.667, 6.022], [2.007, 1.422, 6.022], [4.015, 4.232, 8.002], [0.003, 9.909, 8.018], [8.026, 4.232, 8.047], [3.998, 9.925, 8.079], [6.013, 8.524, 8.011], [2.002, 8.493, 8.029], [2.008, 2.825, 8.032], [6.02, 2.823, 8.034], [4.024, 5.68, 9.973], [0.017, 11.331, 10.016], [7.994, 5.643, 10.068], [6.03, 7.097, 10.0], [4.014, 11.357, 10.117], [1.987, 7.061, 10.026], [6.037, 1.403, 10.05], [1.998, 1.445, 10.069], [4.032, 4.218, 11.931], [6.04, 8.55, 11.951], [0.03, 9.966, 12.055], [1.994, 8.503, 11.999], [1.95, 2.957, 12.009], [7.907, 4.252, 12.133], [5.957, 2.718, 12.104], [4.013, 9.887, 12.156], [4.055, 5.651, 13.855], [1.977, 7.009, 13.957], [0.185, 11.46, 14.031], [5.936, 7.353, 14.113], [7.861, 5.678, 14.173], [1.858, 1.836, 14.128], [5.912, 1.285, 14.164], [4.693, 10.16, 14.57], [3.596, 1.048, 15.613], [7.079, 10.071, 15.659], [2.802, 8.46, 15.753], [6.013, 3.013, 15.844], [5.808, 5.586, 15.911], [3.447, 4.545, 15.98], [1.53, 2.776, 16.386], [5.416, 8.413, 16.409], [1.383, 10.541, 16.454], [1.458, 6.397, 16.507], [7.808, 4.568, 17.162], [3.875, 10.415, 17.221], [7.924, 8.393, 17.318], [7.873, 0.984, 17.442], [3.858, 6.59, 17.424], [3.912, 2.698, 17.525], [6.304, 10.329, 18.166], [6.339, 6.567, 18.188], [2.232, 4.621, 18.275], [2.277, 8.488, 18.277], [2.306, 0.873, 18.304], [6.328, 2.776, 18.337], [4.766, 0.859, 19.102], [4.728, 4.66, 19.07], [4.735, 8.469, 19.07], [0.691, 10.338, 19.107], [0.702, 2.76, 19.117], [0.699, 6.551, 19.072], [3.158, 10.348, 19.962], [3.158, 2.76, 19.999], [3.139, 6.54, 19.956], [7.164, 0.864, 20.039], [7.18, 4.677, 19.978], [7.166, 8.441, 19.977], [1.569, 0.88, 20.86], [1.57, 4.652, 20.844], [1.567, 8.447, 20.833], [5.578, 10.332, 20.826], [5.579, 2.769, 20.856], [5.568, 6.547, 20.772], [8.015, 10.325, 21.721], [8.016, 2.772, 21.719], [8.009, 6.553, 21.675], [3.99, 0.881, 21.736], [3.995, 4.642, 21.721], [3.998, 8.458, 21.68], [6.422, 0.882, 22.602], [6.428, 4.644, 22.51], [6.434, 8.46, 22.513], [2.414, 10.328, 22.595], [2.41, 2.772, 22.621], [2.412, 6.55, 22.533], [4.841, 10.362, 23.453], [4.816, 2.717, 23.505], [4.872, 6.559, 23.308], [0.846, 0.887, 23.418], [0.804, 4.672, 23.414], [0.82, 8.423, 23.414]]}, "structure_relaxed_in_r2scan": {"lattice_angstrom": [[8.029, 0.0, 0.0], [0.0, 11.333, 0.0], [-3.737, 2.217, 39.879]], "species": ["Zn", "Zn", "Zn", "Zn", "Zn", "Zn", "V", "V", "Zn", "V", "Zn", "Zn", "Zn", "Zn", "Zn", "Zn", "Zn", "Zn", "Zn", "V", "V", "Zn", "Zn", "As", "V", "Al", "As", "As", "As", "As", "As", "As", "As", "Ga", "Ga", "Ga", "Ga", "Al", "Al", "Al", "Al", "As", "As", "As", "As", "Ga", "As", "Ga", "As", "Ga", "As", "Ga", "As", "Al", "Al", "Al", "Al", "As", "As", "As", "As", "Ga", "As", "Ga", "As", "Ga", "As", "Ga", "As", "Al", "Al", "Al", "Al", "As", "As", "As", "As", "Ga", "As", "Ga", "As", "Ga", "As", "Ga", "As", "Al", "Al", "Al", "Al", "As", "As", "As", "As", "Ga", "As", "Ga", "As", "Ga", "As", "Ga", "As", "As", "As", "As", "As", "Al", "Al", "Al", "Al", "Ga", "Ga", "Ga", "As", "Ga", "As", "As", "As", "As", "Al", "As", "Al", "Al", "As", "Al", "As", "Ga", "As", "Ga", "As", "Ga", "As", "As", "Ga", "Zn", "Zn", "Zn", "Zn", "Zn", "Zn", "Zn", "V", "Zn", "Zn", "Zn", "Zn", "Zn", "Zn", "Zn", "Zn", "Zn", "Zn", "V", "V", "V", "Zn", "Zn", "Zn", "Zn", "Zn", "Zn", "Zn", "Zn", "Zn", "Zn", "V", "V", "V", "Zn", "Zn", "Zn", "Zn", "Zn", "Zn", "Zn", "Zn", "Zn", "V", "V", "V", "Zn", "Zn", "Zn", "Zn", "Zn", "Zn", "Zn", "Zn", "Zn", "V", "V", "V"], "cartesian_positions_angstrom": [[2.972, 4.336, -15.59], [6.987, 6.201, -15.643], [6.981, 2.442, -15.606], [2.962, 0.528, -15.554], [6.968, 9.968, -15.453], [3.002, 8.135, -15.5], [1.423, 2.42, -14.865], [1.411, 6.254, -14.787], [5.367, 4.281, -14.79], [1.401, 9.975, -14.496], [5.416, 7.984, -14.697], [5.44, 0.725, -14.652], [7.865, 4.301, -14.178], [4.083, 10.127, -14.058], [7.831, 7.971, -13.815], [3.825, 6.231, -13.782], [7.906, 0.727, -13.753], [3.721, 2.317, -13.664], [2.179, 4.438, -13.052], [6.36, 5.943, -12.987], [6.265, 2.535, -12.773], [1.941, 7.488, -12.553], [1.468, 2.097, -12.336], [7.864, 10.087, -12.259], [5.825, 11.51, -12.093], [5.834, 8.431, -12.095], [4.568, 4.398, -12.075], [3.793, 9.825, -11.765], [7.978, 4.224, -11.756], [6.052, 1.687, -10.256], [2.046, 7.1, -10.122], [1.94, 1.455, -10.066], [6.013, 7.082, -10.015], [-0.014, 11.334, -10.025], [4.014, 5.627, -9.974], [3.966, 11.467, -9.958], [0.045, 5.769, -9.875], [2.033, 8.496, -8.085], [6.02, 8.521, -8.022], [1.96, 2.814, -8.039], [5.998, 2.844, -8.021], [8.026, 9.9, -8.038], [4.031, 9.951, -8.026], [3.98, 4.203, -8.0], [8.002, 4.232, -7.984], [8.029, 0.0, -6.022], [6.022, 7.089, -6.022], [8.029, 5.667, -6.022], [6.022, 1.422, -6.022], [4.015, 0.0, -6.022], [2.007, 7.089, -6.022], [4.015, 5.667, -6.022], [2.007, 1.422, -6.022], [6.022, 8.5, -4.015], [6.022, 2.833, -4.015], [2.007, 8.5, -4.015], [2.007, 2.833, -4.015], [8.029, 9.911, -4.015], [8.029, 4.245, -4.015], [4.015, 9.911, -4.015], [4.015, 4.245, -4.015], [8.029, 0.0, -2.007], [6.022, 7.089, -2.007], [8.029, 5.667, -2.007], [6.022, 1.422, -2.007], [4.015, 0.0, -2.007], [2.007, 7.089, -2.007], [4.015, 5.667, -2.007], [2.007, 1.422, -2.007], [6.022, 8.5, 0.0], [6.022, 2.833, 0.0], [2.007, 8.5, 0.0], [2.007, 2.833, 0.0], [8.029, 9.911, 0.0], [8.029, 4.245, 0.0], [4.015, 9.911, 0.0], [4.015, 4.245, 0.0], [8.029, 0.0, 2.007], [6.022, 7.089, 2.007], [8.029, 5.667, 2.007], [6.022, 1.422, 2.007], [4.015, 0.0, 2.007], [2.007, 7.089, 2.007], [4.015, 5.667, 2.007], [2.007, 1.422, 2.007], [6.022, 8.5, 4.015], [6.022, 2.833, 4.015], [2.007, 8.5, 4.015], [2.007, 2.833, 4.015], [8.029, 9.911, 4.015], [8.029, 4.245, 4.015], [4.015, 9.911, 4.015], [4.015, 4.245, 4.015], [8.029, 0.0, 6.022], [6.022, 7.089, 6.022], [8.029, 5.667, 6.022], [6.022, 1.422, 6.022], [4.015, 0.0, 6.022], [2.007, 7.089, 6.022], [4.015, 5.667, 6.022], [2.007, 1.422, 6.022], [4.015, 4.246, 8.004], [0.004, 9.918, 8.015], [8.027, 4.242, 8.031], [3.998, 9.935, 8.068], [6.012, 8.531, 8.011], [2.004, 8.502, 8.027], [2.009, 2.833, 8.031], [6.019, 2.829, 8.035], [4.017, 5.7, 9.974], [0.021, 11.34, 10.015], [7.998, 5.66, 10.044], [6.027, 7.104, 9.996], [4.009, 11.354, 10.116], [1.986, 7.081, 10.027], [6.031, 1.398, 10.03], [2.003, 1.45, 10.056], [4.036, 4.229, 11.91], [6.032, 8.58, 11.933], [0.03, 9.98, 12.045], [2.002, 8.516, 12.019], [1.961, 2.947, 12.011], [7.913, 4.252, 12.069], [5.959, 2.726, 12.078], [4.013, 9.929, 12.162], [4.066, 5.652, 13.861], [1.957, 6.968, 13.945], [0.15, 11.5, 14.04], [5.901, 7.389, 14.091], [7.825, 5.649, 14.123], [1.855, 1.847, 14.141], [5.887, 1.327, 14.138], [4.765, 10.273, 14.592], [3.456, 1.018, 15.728], [7.162, 9.982, 15.613], [2.714, 8.462, 15.749], [6.077, 2.961, 15.898], [5.896, 5.608, 15.9], [3.514, 4.548, 16.021], [1.509, 2.815, 16.415], [5.395, 8.428, 16.375], [1.383, 10.558, 16.497], [1.48, 6.351, 16.522], [7.811, 4.572, 17.287], [3.873, 10.387, 17.275], [7.926, 8.375, 17.346], [7.844, 0.98, 17.485], [3.883, 6.567, 17.482], [3.928, 2.705, 17.568], [6.316, 10.307, 18.18], [6.346, 6.543, 18.212], [2.266, 4.61, 18.284], [2.29, 8.47, 18.275], [2.297, 0.874, 18.3], [6.347, 2.791, 18.386], [4.793, 0.853, 19.081], [4.755, 4.656, 19.114], [4.747, 8.455, 19.078], [0.696, 10.324, 19.122], [0.719, 2.761, 19.149], [0.706, 6.537, 19.081], [3.162, 10.34, 19.966], [3.165, 2.752, 20.025], [3.14, 6.536, 19.977], [7.168, 0.859, 20.073], [7.188, 4.676, 20.02], [7.169, 8.427, 19.982], [1.579, 0.867, 20.863], [1.578, 4.648, 20.859], [1.567, 8.436, 20.837], [5.578, 10.321, 20.838], [5.582, 2.758, 20.884], [5.57, 6.548, 20.799], [8.008, 10.308, 21.727], [8.016, 2.765, 21.74], [8.005, 6.549, 21.7], [3.996, 0.867, 21.726], [3.997, 4.638, 21.741], [3.996, 8.454, 21.681], [6.41, 0.868, 22.645], [6.418, 4.639, 22.535], [6.428, 8.454, 22.544], [2.42, 10.312, 22.584], [2.41, 2.761, 22.621], [2.406, 6.544, 22.533], [4.848, 10.346, 23.471], [4.809, 2.703, 23.518], [4.864, 6.557, 23.313], [0.853, 0.868, 23.405], [0.785, 4.667, 23.43], [0.804, 8.415, 23.427]]}}], "notes_on_the_results": {"notes": ["in cell 3 the two interfaces together are rich in the semiconductor's anions, as the search could choose among a face's endings and add atoms; a real contact with fewer to draw on could have another barrier", "the search could add or remove atoms at the chemical potentials given, as if from a reservoir, and the interface energy includes what that gained; had the two crystals been their only source, with pure elements left over or the alloy's proportions shifted, the same cells would give 1.16 J/m², or less if those elements reacted in turn"]}, "run_times": ["structure search with the learned potential PET-MAD, 5 runs (94 to 231 atoms): 617 to 1,205 s each on 16 vCPUs (AMD EPYC).", "r²SCAN relaxation in our DFT code, 2 runs (231 atoms): 203 to 264 s each on 60 vCPUs (AMD EPYC, Intel Xeon).", "r²SCAN single point in our DFT code (231 atoms): 1,073 s on 60 vCPUs (AMD EPYC).", "r²SCAN single point in our DFT code, 2 runs (191 to 231 atoms): 198 to 316 s each on 60 vCPUs (Intel Xeon).", "r²SCAN relaxation in our DFT code, 2 runs (94 to 191 atoms): 89 to 460 s each on 16 vCPUs (AMD EPYC, Intel Xeon).", "r²SCAN single point in our DFT code (94 atoms): 150 s on 16 vCPUs (AMD EPYC)."]}